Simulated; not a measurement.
{"material": "amorphous LaAlO₃", "defect": "Te in place of Al", "method": "These results are calculated by density functional theory, in the hybrid HSE06 unless a key names another functional. The film is modelled by 6 periodic cells, with no surface, which were chosen from 8 for a low energy and a wide gap. First the learned potential PET-MAD-S 1.6 quenched them from the melt at about 60 K/ps, with springs to keep hot anions from pairing. r²SCAN then aged each by keeping whichever of over 100 local disturbances lowered it, and r²SCAN+rVV10 relaxed it to zero stress. Plain r²SCAN then relaxed its atoms once more. Each site is a random Al atom of a cell. The film only relaxes about the defect, and isn't melted or annealed with it, so an impurity that was there during growth may be bonded otherwise. Our plane-wave PAW DFT code relaxed each charge at fixed volume and spin, first in r²SCAN (500 eV) from distorted starts and from the neighbouring charges' structures, and then in HSE06 (450 eV) from the best of those, at the k-point (¼, ¼, ¼), with Γ too for the band edges. Spin–orbit coupling and zero-point motion are left out. Charged cells have Kumagai and Oba's correction, and vertical levels that of Gake et al., both in our own code, with the film's dielectric constants from perturbation theory in r²SCAN, at Γ in one to three of its cells.", "known_error": "In our tests, mostly on vacancies, H and main-group guests in oxides and nitrides, a site's thermodynamic level in HSE06 moved by 0.05 eV in VASP at the same structures (root mean square), by 0.2 in a cell four times as large, and by 0.2 with 60% more starts, which moved a mean of six sites by 0.1. Most hardly moved, and a few by 1 eV or more. Those starts moved HSE06's vertical levels by 0.4 eV, and formation energies in both HSE06 and r²SCAN by 0.2, apart from two sites in Si₃N₄. Where we compared them, HSE06's gaps of such cells lay from about 1.5 eV under measured ones (SiO₂ and AlN) to about 1 over (Nb₂O₅), so whether a level near an edge is in a real film's gap isn't settled.", "check_against_measurements": "In HSE06, eleven vertical levels in amorphous oxides were 0.9 eV from measured absorption, photoemission and detrapping energies (root mean square), which misses our bar of 0.6, though an absorption also has the attraction that these leave out. The error in a change was 1.2 eV, against 2.1 for predicting none. HSE06's thermodynamic levels in two silicate glasses failed against redox potentials in melts: under 80% of pairs were in order, and changes were worse than predicting none. A melt compensates each charge and these cells don't, and the errors follow the defect's charge, by about 1 eV for each unit.", "definitions": "A level is the Fermi level at which two relaxed charges are equal in energy, whatever barrier lies between them. A vertical level keeps the atoms of its first charge, and has no attraction between electron and hole. Each method's edges are its own highest filled and lowest empty levels of the same cell with nothing added. They can be tail states, and they and the film's own traps can lie on the miscoordinated atoms that a fast quench leaves. U is the level at which a charge gains an electron less that at which it loses one. It is given only at sites where every carrier is on or beside the defect, and the spin on the Te changes in both steps with no bond between anions made or broken, so its mean needn't be the difference of the mean levels. A carrier counts as spread if under about half of it lies in a sphere of 15 atoms' volume. So small a cell can't hold a shallow, hydrogen-like state. A state with no unpaired electron is spin-restricted. Each method has its own state of each charge, which is the lowest that it found, except that one with a spread carrier has to be 0.7 eV lower to count, and one with a carrier trapped elsewhere 0.5 eV. Charges that weren't tried can be lower, as the film itself can trap further carriers. A bond is any contact within 0.45 Å of the covalent radii's sum that no third atom bridges at over 80°. Formation energies have the Fermi level at the method's own valence edge, and exchange atoms with trigonal Te and fcc Al. They leave out what the glass itself gained, where undoing the defect shows a gain. If the Te held all the change, its formal valence would be the charge plus 3.", "charges_tried": ["+3", "+2", "+1", "0"], "sites": 6, "levels": [{"charges": "+3/+2", "above_valence_edge_in_hse06_ev": {"mean": 2.23, "standard_deviation": 0.77, "sites": 6}, "below_conduction_edge_in_hse06_ev": {"mean": 3.04, "standard_deviation": 0.82, "sites": 6}, "above_valence_edge_by_site_in_hse06_ev": [1.61, 2.71, 1.68, 1.4, 3.31, 2.66], "above_valence_edge_in_r2scan_ev": {"mean": 1.29, "standard_deviation": 0.76, "sites": 6}}, {"charges": "+2/+1", "above_valence_edge_in_hse06_ev": {"mean": 0.99, "standard_deviation": 0.23, "sites": 6}, "below_conduction_edge_in_hse06_ev": {"mean": 4.28, "standard_deviation": 0.24, "sites": 6}, "above_valence_edge_by_site_in_hse06_ev": [1.15, 1.26, 0.67, 1.08, 1.01, 0.78], "above_valence_edge_in_r2scan_ev": {"mean": 0.34, "standard_deviation": 0.22, "sites": 6}}, {"charges": "+1/0", "above_valence_edge_in_hse06_ev": {"mean": 3.61, "standard_deviation": 0.24, "sites": 6}, "below_conduction_edge_in_hse06_ev": {"mean": 1.66, "standard_deviation": 0.29, "sites": 6}, "above_valence_edge_by_site_in_hse06_ev": [3.74, 3.31, 3.64, 3.42, 3.98, 3.54], "above_valence_edge_in_r2scan_ev": {"mean": 2.79, "standard_deviation": 0.21, "sites": 6}}, {"charges": "+3/+1", "above_valence_edge_in_hse06_ev": {"mean": 1.61, "standard_deviation": 0.41, "sites": 6}, "below_conduction_edge_in_hse06_ev": {"mean": 3.66, "standard_deviation": 0.46, "sites": 6}, "above_valence_edge_by_site_in_hse06_ev": [1.38, 1.99, 1.17, 1.24, 2.16, 1.72], "above_valence_edge_in_r2scan_ev": {"mean": 0.81, "standard_deviation": 0.44, "sites": 6}}], "vertical_levels": [{"from_charge": "+3", "to_charge": "+2", "above_valence_edge_in_hse06_ev": {"mean": 4.1, "standard_deviation": 0.51, "sites": 5}, "below_conduction_edge_in_hse06_ev": {"mean": 1.18, "standard_deviation": 0.56, "sites": 5}, "above_valence_edge_by_site_in_hse06_ev": [4.06, 4.57, 3.77, 3.46, null, 4.63], "notes_on_hse06": ["At 1 of the 6 sites there is no value, as a carrier lay away from the defect, the orbital nearest the gap wasn't the defect's, the changed state wasn't found on it, or a calculation failed. The mean leaves such sites out."]}, {"from_charge": "+2", "to_charge": "+3", "above_valence_edge_in_hse06_ev": {"mean": -0.05, "standard_deviation": 0.52, "sites": 6}, "below_conduction_edge_in_hse06_ev": {"mean": 5.32, "standard_deviation": 0.54, "sites": 6}, "above_valence_edge_by_site_in_hse06_ev": [-0.16, 0.54, -0.42, -0.4, 0.64, -0.53], "notes_on_hse06": ["At 4 of the 6 sites it lies within the valence band."]}, {"from_charge": "+2", "to_charge": "+1", "above_valence_edge_in_hse06_ev": {"mean": 2.81, "standard_deviation": 0.42, "sites": 6}, "below_conduction_edge_in_hse06_ev": {"mean": 2.46, "standard_deviation": 0.45, "sites": 6}, "above_valence_edge_by_site_in_hse06_ev": [2.79, 3.26, 2.43, 2.62, 3.38, 2.37]}, {"from_charge": "+1", "to_charge": "+2", "above_valence_edge_in_hse06_ev": {"mean": -0.3, "standard_deviation": 0.05, "sites": 5}, "below_conduction_edge_in_hse06_ev": {"mean": 5.56, "standard_deviation": 0.06, "sites": 5}, "above_valence_edge_by_site_in_hse06_ev": [-0.28, -0.34, null, -0.23, -0.3, -0.37], "notes_on_hse06": ["At 5 of the 6 sites it lies within the valence band.", "At 1 of the 6 sites there is no value, as a carrier lay away from the defect, the orbital nearest the gap wasn't the defect's, the changed state wasn't found on it, or a calculation failed. The mean leaves such sites out."]}, {"from_charge": "+1", "to_charge": "0", "above_valence_edge_in_hse06_ev": {"mean": 5.28, "standard_deviation": 0.21, "sites": 5}, "below_conduction_edge_in_hse06_ev": {"mean": 0.0, "standard_deviation": 0.23, "sites": 5}, "above_valence_edge_by_site_in_hse06_ev": [5.3, 4.94, 5.46, 5.28, null, 5.41], "notes_on_hse06": ["At 3 of the 6 sites it lies within the conduction band.", "At 1 of the 6 sites there is no value, as a carrier lay away from the defect, the orbital nearest the gap wasn't the defect's, the changed state wasn't found on it, or a calculation failed. The mean leaves such sites out."]}, {"from_charge": "0", "to_charge": "+1", "above_valence_edge_in_hse06_ev": {"mean": 1.23, "standard_deviation": 0.41, "sites": 6}, "below_conduction_edge_in_hse06_ev": {"mean": 4.04, "standard_deviation": 0.39, "sites": 6}, "above_valence_edge_by_site_in_hse06_ev": [1.62, 1.2, 1.07, 1.56, 0.5, 1.41]}], "u_by_charge_in_hse06_ev": {"+2": {"mean": -1.24, "standard_deviation": 0.78, "sites": 6}, "+1": {"mean": 2.61, "standard_deviation": 0.37, "sites": 6}}, "states_in_hse06": [{"charge": "+3", "sites_where_it_is_the_lowest_of_the_charges_tried_somewhere_in_the_gap": 6, "sites_by_unpaired_electrons": {"0": 6}, "bonds_of_the_added_Te": {"O": {"mean_number": 5.7, "mean_length_angstrom": 1.92}}, "formation_energy_in_r2scan_ev": {"mean": 2.93, "standard_deviation": 0.91, "sites": 6}}, {"charge": "+2", "sites_by_where_its_carriers_lie": {"on or beside the defect": 6}, "sites_where_it_is_the_lowest_of_the_charges_tried_somewhere_in_the_gap": 0, "sites_by_unpaired_electrons": {"1": 6}, "sites_by_element_with_most_spin": {"Te": 3, "O": 3}, "spin_on_the_added_Te_where_the_state_has_unpaired_electrons": {"mean": 0.27, "standard_deviation": 0.04, "sites": 6}, "bonds_of_the_added_Te": {"O": {"mean_number": 5.2, "mean_length_angstrom": 2.01}, "La": {"mean_number": 0.2, "mean_length_angstrom": 3.86}}, "formation_energy_in_r2scan_ev": {"mean": 4.22, "standard_deviation": 0.48, "sites": 6}}, {"charge": "+1", "sites_by_where_its_carriers_lie": {"on or beside the defect": 6}, "sites_where_it_is_the_lowest_of_the_charges_tried_somewhere_in_the_gap": 6, "sites_by_unpaired_electrons": {"0": 6}, "bonds_of_the_added_Te": {"O": {"mean_number": 4.3, "mean_length_angstrom": 2.02}, "La": {"mean_number": 0.2, "mean_length_angstrom": 3.23}}, "formation_energy_in_r2scan_ev": {"mean": 4.56, "standard_deviation": 0.61, "sites": 6}}, {"charge": "0", "sites_by_where_its_carriers_lie": {"on or beside the defect": 6}, "sites_where_it_is_the_lowest_of_the_charges_tried_somewhere_in_the_gap": 6, "sites_by_unpaired_electrons": {"1": 6}, "sites_by_element_with_most_spin": {"Te": 6}, "spin_on_the_added_Te_where_the_state_has_unpaired_electrons": {"mean": 0.5, "standard_deviation": 0.02, "sites": 6}, "bonds_of_the_added_Te": {"O": {"mean_number": 3.3, "mean_length_angstrom": 2.04}, "La": {"mean_number": 0.5, "mean_length_angstrom": 3.5}}, "formation_energy_in_r2scan_ev": {"mean": 7.35, "standard_deviation": 0.49, "sites": 6}}], "film": {"cells": 6, "atoms_in_a_cell": {"Al": 21, "La": 21, "O": 63}, "atoms_of_all_its_cells_by_number_of_bonds_in_r2scan": {"Al": {"4": 109, "5": 17}, "La": {"5": 3, "6": 33, "7": 62, "8": 23, "9": 5}, "O": {"3": 127, "4": 239, "5": 12}}, "density_in_r2scan_rvv10_g_per_cm3": 4.96, "static_dielectric_constant_in_r2scan": 16.1, "electronic_dielectric_constant_in_r2scan": 3.51, "gap_in_hse06_ev": 5.27, "gap_in_r2scan_ev": 4.18, "cells_found_to_trap_one_hole_stably_with_nothing_added_in_hse06": "6 of 6", "level_of_that_hole_above_valence_edge_in_hse06_ev": {"mean": 0.91, "standard_deviation": 0.12, "sites": 6}, "cells_found_to_trap_one_electron_stably_with_nothing_added_in_hse06": "6 of 6", "level_of_that_electron_above_valence_edge_in_hse06_ev": {"mean": 4.81, "standard_deviation": 0.15, "sites": 6}}, "run_times": ["a batch of r²SCAN relaxations in our DFT code, 176 runs (105 atoms): 17 to 1,391 s each on 16 vCPUs (AMD EPYC, Intel Xeon).", "a batch of r²SCAN single points in our DFT code, 6 runs (105 atoms): 11 to 14 s each on 16 vCPUs (AMD EPYC).", "a batch of HSE06 relaxations in our DFT code, 42 runs (105 atoms): 90 to 1,007 s each on 16 vCPUs (AMD EPYC, Intel Xeon).", "a batch of HSE06 single points in our DFT code, 12 runs (105 atoms): 31 to 1,268 s each on 16 vCPUs (AMD EPYC)."]}